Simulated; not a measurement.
{"formula": "Na2Cu(C5O5)2·6H2O", "space_group": "P-1", "property": "band gap and magnetic moments under pressure", "method": {"name": "r²SCAN+rVV10, from cells of slightly less and more volume with the shape and atoms relaxed, at 0 K", "program": "dft", "known_error": "In our tests of r²SCAN on nine mostly stiff crystals without moments, the gap's dE/d ln V was on average 1.0 eV from the measured one and its dE/dP 7 meV per GPa, though a soft crystal's error per GPa can be many times that, and those tests say nothing of a magnet's slopes."}, "notes": ["The remaining notes are on the crystal's structure and ground state.", "r²SCAN binds monovalent Cu in oxides too weakly against divalent Cu and the metal, by about 0.1 eV for each Cu atom in our test against measurement. So it makes Cu₂O unstable against CuO and Cu, though the real one is stable.", "Without a U, the gap in r²SCAN+rVV10 of a compound with moments on an open d shell can be several times too narrow.", "r²SCAN+rVV10 can choose the wrong magnetic order, or give one to a crystal that really has none."], "caution": "Some of these results are doubtful; see the notes after them.", "values": {"gap_slope_with_pressure_meV_per_GPa": 17.2, "gap_slope_with_log_volume_eV": -0.42, "least_direct_gap_slope_with_log_volume_eV": -0.76, "log_moment_slope_with_log_volume": null, "hydrostatic_bulk_modulus_GPa": 24.6}, "structure": {"cell": {"a": 6.142, "b": 7.966, "c": 8.753, "alpha": 84.11, "beta": 83.09, "gamma": 70.05}, "sites": [["Na", "2i", 0.2551, 0.0003, 0.422], ["Cu", "1a", 0, 0, 0], ["H", "2i", 0.1558, 0.7666, 0.7114], ["H", "2i", 0.1822, 0.6919, 0.5502], ["H", "2i", 0.3093, 0.1584, 0.9327], ["H", "2i", 0.2683, 0.1714, 0.6949], ["H", "2i", 0.3142, 0.2895, 0.5475], ["H", "2i", 0.4203, 0.9524, 0.8748], ["C", "2i", 0.1984, 0.6363, 0.047], ["C", "2i", 0.2049, 0.6797, 0.2036], ["C", "2i", 0.2611, 0.5111, 0.301], ["C", "2i", 0.2716, 0.4442, 0.0398], ["C", "2i", 0.3099, 0.3644, 0.1975], ["O", "2i", 0.1304, 0.8026, 0.604], ["O", "2i", 0.1389, 0.7522, 0.9361], ["O", "2i", 0.1653, 0.8333, 0.2426], ["O", "2i", 0.2673, 0.4965, 0.4427], ["O", "2i", 0.2782, 0.0475, 0.9119], ["O", "2i", 0.2964, 0.3616, 0.922], ["O", "2i", 0.3484, 0.1666, 0.5927], ["O", "2i", 0.3729, 0.2017, 0.2351]], "relaxed_in": "r²SCAN+rVV10", "starting_structure": "a measured one from the Crystallography Open Database"}, "ground_state": {"method": "r²SCAN+rVV10", "program": "dft", "energy_above_hull_meV_per_atom": 167, "band_gap_eV": 1.4, "magnetic_order": "ferromagnetic", "kind_of_order_is_decided_in_this_method": false}, "notes_on_the_results": {"notes": ["With 2% less and more volume (steps of 0.02 in ln V), and the shape and atoms relaxed, in the same magnetic order, the pressure changes by +0.52 and −0.46 GPa, which is a bulk modulus of 24.6 GPa. Each 1% of volume changes a by 0.67%, b by 0.01% and c by 0.28%, and the angles too.", "The r²SCAN+rVV10 gap changes by +7 meV when squeezed and by −10 meV when stretched, so dE/d ln V is −0.42 eV and dE/dP is 17.2 meV per GPa.", "The least direct gap changes by +14 meV when squeezed and by −16 meV when stretched, so its dE/d ln V is −0.76 eV and its dE/dP is 30.7 meV per GPa.", "The moments are too weak for a slope, at 0.028 μB per atom. From the squeezed cell to the stretched one, the integral of the spin density's size is 0.028, 0.028 and 0.028 μB per atom.", "A slope of under 1 eV in the volume is within the method's error, so even its sign is unsure.", "The remaining notes are on the crystal's structure and ground state.", "Its volume ends 5% smaller than in the measured structure from which it began.", "The magnetic order is undecided, since the lowest states are too close to rank with confidence."]}, "run_times": {"this_property": ["r²SCAN+rVV10 relaxation in a fixed cell, 9 runs (41 atoms, 96 k-points, spin-polarised): from 70 s (4 steps) to 2.4 min (7 steps) on 16 vCPUs (AMD EPYC), summing to 16 min.", "r²SCAN+rVV10 single point with band energies, 3 runs (41 atoms, 96 k-points, spin-polarised): from 49 s (bands at 50 k-points) to 53 s (bands at 78 k-points) on 16 vCPUs (AMD EPYC), summing to 2.5 min.", "Together these used 5.0 vCPU-hours."]}}